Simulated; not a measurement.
{"formula": "Ba2Ag4SnSb3", "space_group": "P-4m2", "property": "Bader charges", "method": {"name": "r²SCAN+rVV10, with Bader's analysis of the density", "program": "our DFT code", "known_error": "In our tests on over 100 crystals, our DFT code's and VASP's mean charges of an element differed by 0.01 e in the median, and by about 0.3 e at most, in perchlorates, where our DFT code's match a calculation with all the electrons."}, "notes": ["Sites are numbered by element in the order of the structure's list, and are given only where an element's atoms differ by 0.05 e or more.", "A Bader charge is not an oxidation state: in a salt it's usually smaller, and in an alloy it also counts how the atoms share the space.", "Our own script averages the atoms' charges, and gives any maximum of the density on a bond between two like atoms of a non-metal or metalloid to those atoms.", "Electrons between the atoms, as in an electride, count as an atom's unless the density has a maximum there.", "The values leave out spin–orbit coupling."], "values": {"mean_charges_e": {"Ba": 1.31, "Ag": -0.27, "Sn": 0.02, "Sb": -0.53}, "charges_of_unlike_sites_e": {"Ag1": -0.16, "Ag2": -0.15, "Ag3": -0.38, "Sb1": -0.39, "Sb2": -0.59}, "mean_basin_volumes_Å3": {"Ba": 27.6, "Ag": 22.7, "Sn": 27.6, "Sb": 31.0}}, "structure": {"cell": {"a": 4.755, "c": 11.785}, "sites": [["Ba", "2g", 0, 0.5, 0.24], ["Ag", "1a", 0, 0, 0], ["Ag", "1b", 0.5, 0.5, 0], ["Ag", "2g", 0, 0.5, 0.6357], ["Sn", "1c", 0.5, 0.5, 0.5], ["Sb", "1d", 0, 0, 0.5], ["Sb", "2g", 0, 0.5, 0.8678]], "relaxed_in": "r²SCAN+rVV10", "starting_structure": "a calculated one from the Alexandria database"}, "ground_state": {"method": "r²SCAN+rVV10", "program": "our DFT code", "energy_above_hull_meV_per_atom": 3, "magnetic_order": "none"}, "run_times": {"this_property": ["Our DFT code, r²SCAN+rVV10 single point with Bader charges (10 atoms, 384 k-points): 55 s on 4 vCPUs (AMD EPYC)."]}}